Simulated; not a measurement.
{"material": "amorphous SiO₂/largely crystalline HfO₂ with an oxide layer of 75% Ca and 25% V", "family": "dipole layers between amorphous silica and largely crystalline hafnia", "design": {"dopant": "Ca", "codopant": "V", "share": 25}, "added_cations_1e14_per_cm2": {"Ca": 5.44, "V": 1.81}, "method": "Learned potentials made this structure. NEP89 quenched the two films, and PET-MAD relaxed them, and then, with every mass set to 25 u, melted the middle of the stack at 5000 K, held it at 3200 K for 4.5 ps, cooled it to 1400 K in 9 ps and then to 100 K, and relaxed it. r²SCAN at 500 eV (PAW, Γ point, dipole correction) then relaxed it for up to 12 steps, towards 0.12 eV/Å. Atoms tagged 0 stayed where the potentials put them, and those tagged 2 moved as one body. The undoped stacks' and crystalline oxides' values were calculated beforehand in the DFT code, with the same PAW files. A threshold shift is the vacuum step of a blank, which is the same stack with a layer of HfO₂, less this stack's.", "check_against_measurements": "This method missed its check: for six elements, differences between mean shifts were 0.32 V off, where 0.25 was allowed and predicting no change gives 0.44. That supports a large change's direction, and not its size. The other quantities are unchecked. No measured shift was compared for Ca. No measured shift was compared for V.", "limits": "There is no silicon channel, gate metal or fixed charge, and the layer was put at the interface by hand. The potentials have no explicit long-range electrostatics. PET-MAD's energies favour large dipoles more than r²SCAN's do, so it probably exaggerates differences between layers. The slab's free faces can set its gap. The melt's height is fixed by an assumed volume for each oxide, which the added thickness mostly repeats.", "note": "This is one small glass. Its step scatters from glass to glass by 0.6 to 1.2 V, depending on the layer, so only the mean of many is a prediction. A state's shares are as the DFT code divides it among the atoms, and another division would give other shares.", "zero_of_the_shifts": "The blank only adds HfO₂ to HfO₂, which should shift nothing, yet its vacuum step lies 0.26 ± 0.05 V from that of the stack with no layer, for an unknown cause. So the zero of these shifts is unsure by about that much, and those from the blank were mostly more negative than the measured ones.", "threshold_shift_of_all_cells_V": {"mean": -0.585, "standard_error": 0.078, "cells": 127, "mean_from_the_stack_with_no_layer": -0.326}, "r2SCAN": {"vacuum_step_hafnia_less_silica_eV": -1.412, "slab_gap_eV": 1.509, "highest_filled_state_shares": {"O": 0.94, "Si": 0.05, "Hf": 0.0, "Ca": 0.02, "V": 0.0}, "lowest_empty_state_shares": {"O": 0.26, "Si": 0.0, "Hf": 0.04, "Ca": 0.01, "V": 0.69}, "threshold_shift_V": -0.449, "largest_force_left_eV_per_angstrom": 1.119, "dopants": {"Ca": {"effective_coordination_number": 4.91, "oxygen_bond_angstrom": 2.383, "share_of_its_oxygens_on_Si": 0.81, "share_of_its_oxygens_on_Hf": 0.44}, "V": {"effective_coordination_number": 4.16, "oxygen_bond_angstrom": 1.727, "share_of_its_oxygens_on_Si": 0.0, "share_of_its_oxygens_on_Hf": 1.0}}, "Si_O_Si_bridges": 39, "oxygens_on_one_Si": 18, "O_O_bonds": 0}, "structure_from_the_learned_potentials": {"cell_angstrom": [10.5, 10.5, 29.0], "elements": "O O O O Si O Si O O O O O Si O O Si Si Si O Si Si O O O Si O Si O O Si O O O Si O O O O O Si Si O O Si O O O O O Si Si O O O O O O Si Si O Si O O O Si Si O O Si O O Si O Hf Hf O O O O O O O O O O O O Hf O O Hf Hf O O O Hf Hf O O Hf O Hf Hf O Hf Hf Hf Hf O O Hf O Hf O O O O O O O O O O Hf O O O O Hf Hf Hf Hf O O O O Hf O Hf O O Hf O O Ca O O O O Ca O O V O Ca Ca Ca Ca O O O V O", "tags": "0100111100100001010001101111000100100000111011001000101111110001101011012121122222111221122212221112111211211122221211112111212221121222222121111111111111111111111", "positions_angstrom": [[7.958, 3.794, 7.64], [6.292, 8.623, 10.01], [5.118, 6.359, 5.34], [9.864, 5.05, 6.089], [2.847, 9.866, 9.543], [0.55, 3.206, 9.632], [1.106, 4.594, 12.899], [7.486, 9.773, 12.084], [9.252, 0.925, 7.792], [0.346, 1.408, 5.659], [4.602, 3.329, 11.514], [6.62, 9.999, 7.654], [1.799, 3.466, 8.603], [5.679, 4.941, 7.429], [5.818, 0.955, 5.481], [3.562, 6.733, 16.48], [1.825, 1.175, 6.336], [6.392, 8.622, 11.639], [1.164, 7.209, 6.547], [4.845, 2.131, 6.032], [5.746, 4.946, 5.796], [6.59, 3.499, 9.714], [6.571, 1.777, 11.838], [1.703, 10.051, 6.342], [3.427, 4.32, 10.91], [0.19, 8.864, 15.029], [6.765, 5.759, 12.942], [7.086, 4.379, 12.04], [5.318, 7.782, 7.67], [0.31, 5.913, 7.121], [3.46, 8.271, 5.995], [2.167, 3.845, 11.882], [8.858, 8.914, 8.821], [5.643, 9.071, 8.603], [2.316, 8.867, 10.821], [2.117, 8.838, 8.42], [7.311, 4.863, 5.331], [4.976, 3.59, 5.28], [1.847, 2.175, 7.624], [2.095, 8.552, 6.822], [9.196, 7.406, 9.392], [0.3, 9.236, 12.412], [8.11, 0.75, 10.009], [9.296, 1.217, 6.162], [7.749, 5.543, 14.265], [3.175, 3.777, 9.382], [4.357, 10.012, 8.921], [9.771, 6.56, 8.146], [8.196, 6.409, 10.068], [6.4, 3.652, 8.113], [5.002, 7.804, 6.07], [8.697, 2.614, 5.586], [10.493, 7.626, 10.378], [8.28, 0.032, 5.613], [0.028, 10.288, 10.061], [9.101, 1.498, 12.342], [1.419, 6.142, 13.166], [9.182, 10.459, 9.092], [7.884, 0.775, 11.619], [4.987, 8.982, 12.302], [6.719, 10.214, 6.017], [3.318, 1.574, 5.758], [5.481, 2.404, 7.542], [0.752, 0.631, 14.15], [0.674, 8.971, 10.875], [8.514, 4.124, 6.144], [2.464, 0.781, 10.129], [6.064, 8.851, 5.392], [6.156, 3.24, 11.262], [6.893, 7.182, 12.238], [1.253, 4.799, 7.853], [1.059, 9.564, 13.799], [6.3, 2.506, 21.896], [8.987, 9.722, 19.59], [7.765, 2.503, 23.289], [1.841, 5.522, 18.983], [4.75, 4.311, 19.903], [1.047, 6.006, 21.9], [1.047, 9.51, 21.896], [1.05, 2.509, 21.906], [9.023, 9.519, 21.699], [3.811, 7.76, 23.655], [7.704, 0.345, 18.704], [10.371, 9.891, 17.807], [10.129, 4.216, 12.35], [6.617, 4.251, 23.718], [3.774, 9.52, 21.7], [1.153, 8.276, 18.29], [2.599, 9.169, 13.809], [3.809, 4.258, 23.666], [5.187, 7.754, 22.19], [7.769, 6.003, 23.288], [0.848, 1.636, 16.643], [1.372, 7.758, 23.708], [9.025, 2.507, 21.707], [5.181, 0.756, 22.188], [8.853, 6.572, 18.55], [7.647, 8.039, 19.167], [5.132, 9.504, 17.93], [10.431, 0.759, 22.191], [4.782, 0.798, 20.022], [6.126, 5.3, 15.554], [3.981, 9.448, 19.584], [6.622, 7.754, 23.714], [6.097, 7.739, 17.817], [6.865, 0.15, 16.916], [7.77, 9.507, 23.285], [2.403, 3.506, 15.939], [0.627, 4.209, 16.944], [2.922, 2.443, 18.014], [2.519, 6.006, 23.285], [6.296, 9.505, 21.9], [2.518, 2.507, 23.294], [9.057, 4.258, 23.662], [4.348, 6.362, 17.885], [1.365, 0.756, 23.718], [2.549, 7.876, 19.687], [0.851, 3.019, 19.434], [5.06, 7.681, 19.978], [7.25, 6.007, 17.298], [9.056, 0.755, 23.664], [10.192, 7.914, 19.774], [5.01, 7.113, 15.798], [3.62, 6.094, 19.711], [6.614, 0.756, 23.714], [2.715, 5.538, 15.805], [3.807, 0.759, 23.662], [1.369, 4.26, 23.72], [10.434, 7.759, 22.187], [1.168, 1.202, 18.536], [10.189, 0.211, 15.836], [10.433, 4.255, 22.194], [2.347, 10.117, 18.617], [9.024, 6.009, 21.703], [9.061, 7.76, 23.656], [3.777, 6.004, 21.702], [2.518, 9.51, 23.284], [3.774, 2.511, 21.708], [5.181, 4.252, 22.194], [3.814, 5.828, 10.998], [6.298, 6.002, 21.903], [4.577, 2.509, 19.036], [3.664, 2.236, 14.889], [7.262, 8.77, 16.595], [4.235, 0.147, 13.497], [1.243, 3.792, 14.362], [8.396, 0.914, 15.815], [5.637, 0.706, 15.279], [9.52, 4.85, 19.244], [0.668, 6.615, 15.235], [5.336, 5.576, 13.695], [10.309, 6.987, 17.339], [0.573, 4.43, 18.604], [4.621, 4.016, 16.379], [0.804, 1.796, 11.295], [8.681, 3.198, 13.731], [3.347, 7.342, 12.463], [9.19, 4.448, 10.18], [5.732, 1.978, 17.458], [10.405, 0.607, 20.051], [2.431, 7.847, 16.752], [5.258, 2.38, 15.676], [6.539, 3.252, 14.946]]}, "structure_after_r2SCAN": {"cell_angstrom": [10.5, 10.5, 29.0], "elements": "O O O O Si O Si O O O O O Si O O Si Si Si O Si Si O O O Si O Si O O Si O O O Si O O O O O Si Si O O Si O O O O O Si Si O O O O O O Si Si O Si O O O Si Si O O Si O O Si O Hf Hf O O O O O O O O O O O O Hf O O Hf Hf O O O Hf Hf O O Hf O Hf Hf O Hf Hf Hf Hf O O Hf O Hf O O O O O O O O O O Hf O O O O Hf Hf Hf Hf O O O O Hf O Hf O O Hf O O Ca O O O O Ca O O V O Ca Ca Ca Ca O O O V O", "tags": "0100111100100001010001101111000100100000111011001000101111110001101011012121122222111221122212221112111211211122221211112111212221121222222121111111111111111111111", "positions_angstrom": [[7.958, 3.794, 7.64], [6.366, 8.72, 9.986], [5.118, 6.359, 5.34], [9.864, 5.05, 6.089], [2.876, 9.782, 9.612], [0.564, 3.153, 9.621], [0.886, 4.867, 12.708], [7.474, 9.943, 12.107], [9.252, 0.925, 7.792], [0.346, 1.408, 5.659], [4.524, 3.389, 11.542], [6.62, 9.999, 7.654], [1.799, 3.466, 8.603], [5.679, 4.941, 7.429], [5.818, 0.955, 5.481], [3.303, 7.045, 16.223], [1.825, 1.175, 6.336], [6.42, 8.78, 11.608], [1.164, 7.209, 6.547], [4.845, 2.131, 6.032], [5.746, 4.946, 5.796], [6.542, 3.583, 9.714], [6.554, 1.909, 11.771], [1.703, 10.051, 6.342], [3.349, 4.414, 10.94], [0.168, 9.223, 14.959], [6.767, 5.968, 12.889], [6.986, 4.541, 12.032], [5.318, 7.782, 7.67], [0.31, 5.913, 7.121], [3.46, 8.271, 5.995], [2.042, 4.006, 11.89], [8.858, 8.914, 8.821], [5.643, 9.071, 8.603], [2.277, 8.723, 10.788], [2.117, 8.838, 8.42], [7.311, 4.863, 5.331], [4.976, 3.59, 5.28], [1.847, 2.175, 7.624], [2.095, 8.552, 6.822], [9.128, 7.397, 9.379], [0.288, 9.32, 12.381], [8.2, 0.812, 10.03], [9.296, 1.217, 6.162], [7.744, 5.81, 14.224], [3.142, 3.814, 9.422], [4.357, 10.012, 8.921], [9.771, 6.56, 8.146], [8.072, 6.392, 9.929], [6.4, 3.652, 8.113], [5.002, 7.804, 6.07], [8.697, 2.614, 5.586], [10.363, 7.62, 10.44], [8.28, 0.032, 5.613], [0.103, 10.267, 10.0], [9.078, 1.682, 12.361], [1.299, 6.364, 13.102], [9.21, 10.458, 9.092], [7.887, 0.931, 11.62], [4.969, 9.109, 12.166], [6.719, 10.214, 6.017], [3.318, 1.574, 5.758], [5.481, 2.404, 7.542], [0.824, 0.891, 13.877], [0.652, 8.929, 10.868], [8.514, 4.124, 6.144], [2.644, 0.644, 10.45], [6.064, 8.851, 5.392], [6.096, 3.384, 11.266], [7.004, 7.375, 12.176], [1.253, 4.799, 7.853], [1.115, 9.782, 13.704], [5.865, 3.271, 21.557], [8.644, 10.37, 19.237], [7.329, 3.269, 22.95], [1.59, 6.003, 18.676], [4.389, 4.986, 19.603], [0.611, 6.772, 21.56], [0.612, 10.276, 21.557], [0.614, 3.275, 21.566], [8.587, 10.285, 21.359], [3.376, 8.525, 23.316], [7.451, 0.9, 18.165], [10.042, 10.46, 17.444], [9.96, 4.561, 12.036], [6.182, 5.017, 23.379], [3.339, 10.286, 21.36], [0.839, 8.826, 17.894], [2.646, 9.416, 13.664], [3.374, 5.023, 23.326], [4.752, 8.52, 21.85], [7.334, 6.768, 22.948], [0.414, 2.192, 16.263], [0.937, 8.524, 23.369], [8.59, 3.272, 21.367], [4.746, 1.522, 21.849], [8.557, 7.126, 18.624], [7.32, 8.68, 18.942], [4.831, 10.037, 17.561], [9.996, 1.525, 21.852], [4.381, 1.569, 19.592], [6.034, 5.708, 15.528], [3.672, 10.188, 19.19], [6.187, 8.52, 23.375], [5.812, 8.281, 17.593], [6.579, 0.566, 16.407], [7.334, 10.273, 22.946], [1.883, 3.82, 15.736], [0.111, 4.812, 16.688], [2.545, 3.009, 17.602], [2.084, 6.772, 22.946], [5.861, 10.271, 21.56], [2.082, 3.273, 22.954], [8.622, 5.024, 23.323], [4.121, 6.923, 17.649], [0.93, 1.522, 23.378], [2.2, 8.532, 19.286], [0.582, 3.538, 19.046], [4.684, 8.408, 19.685], [7.027, 6.527, 17.264], [8.621, 1.521, 23.324], [9.879, 8.621, 19.522], [4.708, 7.416, 15.481], [3.268, 6.762, 19.404], [6.179, 1.522, 23.375], [2.505, 5.729, 15.702], [3.372, 1.525, 23.322], [0.933, 5.026, 23.381], [9.999, 8.525, 21.847], [0.786, 1.73, 18.169], [9.966, 0.625, 15.421], [9.998, 5.021, 21.855], [2.029, 10.713, 18.155], [8.589, 6.774, 21.363], [8.626, 8.526, 23.316], [3.341, 6.77, 21.363], [2.083, 10.276, 22.944], [3.339, 3.277, 21.368], [4.746, 5.018, 21.854], [3.765, 5.909, 11.037], [5.863, 6.768, 21.564], [4.289, 3.289, 18.468], [3.393, 2.986, 14.809], [6.924, 9.165, 16.23], [4.051, 0.469, 12.75], [0.681, 4.065, 14.165], [8.169, 1.285, 15.311], [5.355, 1.242, 14.795], [9.364, 5.423, 19.333], [0.257, 6.838, 15.115], [5.31, 5.909, 13.588], [9.936, 7.418, 17.269], [0.247, 4.999, 18.359], [4.802, 4.474, 16.624], [0.761, 1.795, 11.335], [8.649, 3.549, 13.624], [3.456, 7.4, 12.619], [9.16, 4.464, 9.921], [5.372, 2.191, 17.092], [10.029, 1.28, 19.69], [2.098, 8.1, 16.458], [5.02, 2.832, 15.422], [6.347, 3.69, 14.79]]}, "run_times": ["melt and quench of 2 cells with the learned potential PET-MAD, 64 runs (163 atoms): 2,409 to 5,309 s each on 4 vCPUs (AMD EPYC, Intel Xeon).", "r²SCAN relaxation, 127 runs (163 atoms): 123 to 1,104 s each on 16 vCPUs (AMD EPYC, Intel Xeon).", "HSE06 single point, 4 runs (163 atoms): 705 to 958 s each on 16 vCPUs (AMD EPYC, Intel Xeon)."]}